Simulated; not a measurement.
{"formula": "VHI4", "space_group": "C2/c", "property": "relaxed structure and formation energy", "method": {"name": "r²SCAN+U+rVV10 (U = 1 eV on V)", "program": "our DFT code", "known_error": "On oxides and halides with a U in our tests, it missed measured formation enthalpies by 0.03 eV per atom and volumes by 2% on average. Its competing phases and elements may have used any of our builds. Put on one zero, their energies agreed within 0.13 meV per atom in nine of ten, but about one magnetic run in fifty ended in another state."}, "notes": ["A learned potential took the relaxation's first steps, and DFT finished it. No distortion of lower symmetry was looked for, except any that an order of spins or orbitals brings, so the crystal may be unstable against one.", "The values with spin–orbit coupling rest on a further run, with no atom moved and the spins started along c. All the others leave it out. In our tests on six compounds, our DFT code and VASP differed by 0.01 eV per atom on average in the coupling's effect on the formation energy.", "The hull is built from a list of measured and predicted phases of these elements, in the same method. Most of those were relaxed by a learned potential and then loosely by DFT, which in a few left the potential's cell as it was.", "The energies of the metals with a U, and of O₂, F₂ and Cl₂, each have a shift that is fitted to measured formation enthalpies.", "A label such as I1 counts that element's sites, in the structure's order.", "The formation energy is relative to V's fitted energy, H₂ molecules and solid I₂.", "Our list of phases has no other structure of this formula, so none was compared.", "In our tests on five chlorides and bromides, the gap in r²SCAN with a U was up to 1.5 eV too narrow.", "With spin–orbit coupling a gap in r²SCAN+U+rVV10 is usually too narrow, so it needn't be nearer the real one than the gap without.", "r²SCAN+U+rVV10 can choose the wrong magnetic order, or give one to a crystal that really has none."], "caution": "Some of these results are doubtful; see the notes after them.", "values": {"formation_energy_eV_per_atom": -0.328, "energy_above_hull_meV_per_atom": 62, "band_gap_eV": 0.73, "gap_is_direct": false, "least_direct_gap_eV": 0.78, "density_g_per_cm3": 4.16, "volume_Å3_per_atom": 37.25, "magnetic_order": "ferromagnetic", "kind_of_order_is_decided_in_this_method": false, "net_moment_μB_per_formula_unit": 2.0, "formation_energy_with_spin_orbit_eV_per_atom": -0.314, "band_gap_with_spin_orbit_eV": 0.55, "dimensions_of_bonding": 2, "is_polar": false, "nearest_neighbours_Å": {"H–I": 1.92, "V–I": 2.74}, "neighbours": {"V": "6 I (2 at 2.74 and 4 at 2.79 Å) [VI₆ octahedron]", "H": "2 I at 1.92 Å (173° apart)", "I1": "2 V at 2.74 and 2.79 Å (93° apart)", "I2": "1 H at 1.92 Å and 1 V at 2.79 Å"}, "lowest_mixture_of_other_formulas": [{"formula": "VI3", "space_group": "P-1", "share_of_atoms": 0.667, "formation_energy_eV_per_atom": -0.585, "structure_is_by_analogy": true}, {"formula": "H2", "share_of_atoms": 0.167}, {"formula": "I2", "share_of_atoms": 0.167}], "energy_above_that_mixture_meV_per_atom": 62}, "structure": {"cell": {"a": 6.509, "b": 19.51, "c": 7.042, "beta": 91.71}, "sites": [["V", "4e", 0, 0.0492, 0.25], ["H", "4e", 0, 0.6467, 0.25], ["I", "8f", 0.2385, 0.0489, 0.5855], ["I", "8f", 0.2475, 0.1523, 0.1042]], "relaxed_in": "r²SCAN+U+rVV10 (U = 1 eV on V)", "before_relaxation": {"source": "a calculated one from the Alexandria database", "space_group": "C2/c", "cell": {"a": 6.632, "b": 20.341, "c": 7.076, "beta": 91.85}, "sites": [["V", "4e", 0, 0.0495, 0.25], ["H", "4e", 0, 0.6429, 0.25], ["I", "8f", 0.23, 0.0457, 0.5793], ["I", "8f", 0.2467, 0.1486, 0.1099]]}}, "notes_on_the_results": {"notes": ["Through its 6 I, V shares edges with 2 V.", "The strongest bonds, judged by their lengths, form layers, and the shortest contact between those is I–I at 4.08 Å.", "The magnetic order is undecided, since the lowest states are too close to rank with confidence.", "Occupations of the d shells' natural orbitals, out of 1 for each spin, with U = 1 eV on V: V, majority 0.99 × 2, 0.44, 0.31, 0.19 and minority 0.25, 0.23, 0.08, 0.05 × 2.", "The electrons with a U may settle in several states, and this is the lowest that a search found in this cell.", "The band gap is indirect, from Γ to a point near k = (0.42, 0, −0.09). Both edges of the gap belong to the majority spin. The least direct gap within one spin lies at Γ. Here k is in the reciprocal axes of the conventional cell."]}, "run_times": {"relaxation_and_ground_state": ["The learned potential PET-OMat, first guess at the structure, which DFT may not use (12 atoms): 8 s on 4 vCPUs (Intel Xeon).", "Our DFT code, r²SCAN+U+rVV10 single point, 5 runs (12 atoms): from 22 s (12 k-points, spin-polarised, light settings) to 41 s (24 k-points, spin-polarised) on 4 vCPUs (Intel Xeon), summing to 2.6 min.", "Our DFT code, r²SCAN+U+rVV10 single point, 14 runs (spin-polarised): from 9 s (24 atoms, 18 k-points, light settings) to 34 s (24 atoms, 20 k-points, light settings) on 16 vCPUs, summing to 4.4 min.", "Our DFT code, r²SCAN+U+rVV10 search for the lowest filling of the orbitals, 2 runs (12 atoms, 6 k-points, spin-polarised, light settings): 55 s to 2.6 min each on 4 vCPUs (Intel Xeon).", "Our DFT code, r²SCAN+U+rVV10 relaxation, 4 runs (spin-polarised): from 31 s (12 atoms, 96 k-points, 2 steps) to 92 s (24 atoms, 48 k-points, 2 steps) on 16 vCPUs (Intel Xeon), summing to 3.2 min.", "Our DFT code, r²SCAN+U+rVV10 single point with band energies, 3 runs (12 atoms, spin-polarised): from 26 s (36 k-points, bands at 19 k-points) to 93 s (96 k-points, bands at 122 k-points) on 16 vCPUs (Intel Xeon), summing to 2.8 min.", "Our DFT code, r²SCAN+U+rVV10+SOC single point with band energies, 2 runs (12 atoms, 36 k-points): 48 s (with a search for the band edges over many further k-points) and 92 s (bands at 19 k-points) on 16 vCPUs (Intel Xeon).", "Together these used 3.8 vCPU-hours."]}}